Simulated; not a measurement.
{"formula": "V3O5F3", "space_group": "Cc", "property": "a calculation that gave no result", "of": {"calculation": "magnetocrystalline anisotropy", "settings": {"functional": "r2SCAN", "self-consistent": false}}, "method": {"name": "magnetocrystalline anisotropy, for the crystal as relaxed in r²SCAN+U (U = 1 eV on V)", "program": "dft"}, "notes": ["The remaining notes are on the crystal's structure and ground state.", "r²SCAN+U can choose the wrong magnetic order, or give one to a crystal that really has none.", "A U can give moments to a compound with one d electron that really has none, as it does the metal SrVO₃, and VO₂, whose ions really pair."], "structure": {"cell": {"a": 8.982, "b": 11.379, "c": 4.89, "beta": 91.41}, "sites": [["V", "4a", 0, 0.0898, 0], ["V", "4a", 0.0137, 0.4036, 0.5782], ["V", "4a", 0.2632, 0.1648, 0.5588], ["O", "4a", 0.1328, 0.0711, 0.6992], ["O", "4a", 0.1382, 0.3035, 0.6678], ["O", "4a", 0.3915, 0.169, 0.8732], ["O", "4a", 0.3852, 0.3061, 0.4159], ["O", "4a", 0.4002, 0.0742, 0.3786], ["F", "4a", 0.1204, 0.4616, 0.2692], ["F", "4a", 0.1479, 0.1737, 0.2083], ["F", "4a", 0.4078, 0.4536, 0.8407]], "relaxed_in": "r²SCAN+U (U = 1 eV on V)", "starting_structure": "a calculated one from the Alexandria database"}, "ground_state": {"method": "r²SCAN+U", "program": "dft", "energy_above_hull_meV_per_atom": 47, "magnetic_order": "ferromagnetic"}, "notes_on_the_results": {"notes": ["The anisotropy is not settled, since second variation couldn't be solved, and self-consistent runs alone aren't made for an order of so low a symmetry. The finest k-mesh has 54 points, with a smearing of 0.05 eV."]}, "run_times": {"this_calculation": ["r²SCAN single point with force-theorem magnetic anisotropy, stopped by an error (22 atoms, 54 k-points, spin-polarised): 67 s on 16 vCPUs (AMD EPYC).", "r²SCAN single point (22 atoms, 54 k-points, spin-polarised): 31 s on 16 vCPUs (AMD EPYC).", "pymatgen, Ewald sums of magnetic dipoles: 1 s on 4 vCPUs (AMD EPYC).", "Together these used 26 vCPU-minutes."]}}